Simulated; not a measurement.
{"what": "Decomposition of SiCl3N(C(CH3)(NCH(CH3)2))(CH(CH3)2) in the gas", "formula": "SiC8H17N2Cl3", "about": "The first step by which one uncharged molecule falls into two, in the gas, which competes with atomic layer deposition. Routes of several steps, chains of radicals, reactions between molecules and those on surfaces weren't searched, and any of them can be far faster. The molecule is a precursor, a co-reactant or a possible by-product of a cycle that deposits a conductor, and may never have been made. Formulas show which atoms are joined, and no multiple bonds.", "method": {"program": "The DFT code, in Gaussian basis sets, with all electrons and scalar relativity (X2C), but for the values that are marked as in plane waves.", "search": "The learned potential OrbMol-v2 searched each species' shapes, conformers and spins. It also ranked the breaking of every bond outside a ring, and the usual eliminations, in which an atom or group moves through a ring of up to six to another that then leaves. It sought the saddles of up to six with low products. DFT followed the loss of each ligand from a metal, and what the potential found likeliest of the rest. Retro-ene steps, those that break two bonds of a ring, and most within one alkyl group weren't searched.", "structures": "The lowest few forms of each low spin, and the saddles, were relaxed in PBE0-D3(BJ), which also gave the harmonic vibrations. That used x2c-TZVPPall on C and H, and the energies' basis on other atoms.", "energies": "Single points on those structures, each with a search for lower electronic states, in x2c-TZVPPall (quadruple zeta from K on) with added diffuse functions, and with no counterpoise correction. Open shells are unrestricted, and so is a singlet where that lowers it. Each species has the spin that is lowest in ωB97M-V, which is the main method, and a saddle has the molecule's. ωB97M(2) is a double hybrid, which can fail badly for a partly filled d shell.", "CCSD(T)": "On restricted Hartree–Fock orbitals, in x2c-TZVPPall, plus MP2's change on going to x2c-QZVPPall with added diffuse functions. Hf to Hg instead have cc-pwCVTZ-PP and cc-pwCVQZ-PP, with core potentials. The valence is correlated, with any shells just under it. It isn't extrapolated to a complete basis.", "plane_waves": "Four functionals that are used on metals' surfaces are shown for comparison, and enter no rate. They are PAW single points on the same structures and spins, with 10 Å or more between periodic images, and cutoffs centred on 510 or 570 eV. RPBE has no dispersion, and optB88-vdW is close kin to rev-vdW-DF2, so their agreement shows little.", "thermal_terms": "An ideal gas of rigid rotors with unscaled harmonic vibrations, in one conformer. The entropy of modes under about 100 cm⁻¹ is damped by Grimme's formula. All the methods share these terms, and the spin–orbit shift.", "charges_and_bond_orders": "Intrinsic charges come from the DFT code's own form of intrinsic atomic orbitals, and bond orders are Wiberg–Mayer indices in similar orbitals.", "rates": "A channel with a saddle has transition-state theory's rate, with no tunnelling. One without is a rough ceiling, as no path was calculated: the equilibrium constant, times the rate at which its products would rejoin at every collision of hard spheres 5 Å across. That ceiling and kT/h cap every channel. A barrier to rejoining, a change of spin or the need to line up can make the real rate lower by powers of ten. Each is then slowed to 100 Pa of N2 by Lindemann and Hinshelwood's formula, with strong collisions and harmonic states. They're forward rates alone, and an error of 10 kJ/mol changes one 8-fold at 300 °C. The shared entropies' error can be tenfold too, and isn't in the spread."}, "check_against_measurements": "A check on 9 measured activation energies (of β-hydride elimination from alkyls of B, Al and Ga, and of the decay of SiH4, Si2H6 and GeH4) missed its marks, as only 5 gave a saddle in PBE0. With ωB97M-V added for such saddles, 9 of the same cases give one, and ωB97M-V is off by a mean of 10 kJ/mol (6.3%), and most on Si2H6, whose saddle lies under its products. Its changes between like molecules are 83% off, and too few are clear for a verdict. On 36 measured main-group bond enthalpies (nearly all to H, halogens or alkyls, and none of them to Ga or In), ωB97M-V is off by a mean of 10 kJ/mol (3.1%), and passes the marks that were set beforehand. Those had too few cases like this molecule's fastest channel to check it. Against 5 measured rates of silanes' and aluminium alkyls' eliminations at high pressure, the rates were off by a mean factor of 18.1 in ωB97M-V, 19.8 in PBE0-D3(BJ) and 86.0 in r²SCAN-D4. As free-energy barriers, in ωB97M-V, 8 differences between them of over 0.2 eV (0.68 on average) were 29% off, and 100% had the right sign. So ωB97M-V missed our pass mark (tenfold, with differences under 50% off and 85% right in sign). No transition metal's rate was checked, nor the slowing at low pressure.", "searched": {"starts_of_the_molecule": 48, "channels_ranked_by_the_learned_potential": 20, "saddles_sought": 4, "saddles_that_it_found": 3}, "doubts": ["A molecule with a ring or a multiple bond often falls apart fastest by a shift of hydrogen, a retro-ene step or its ring's opening, which the total lacks.", "Some of these results are doubtful; see the notes after them."], "channels": [{"reaction": "SiCl3N(C(CH3)(NCH(CH3)2))(CH(CH3)2) → CH3CH(CH3)NC(CH3)NC(CH3)CH3 + SiHCl3", "how": "H moves from C to Si through a ring of 4 atoms, and the bond between that Si and N breaks", "products_less_the_molecule": {"enthalpy_at_298_K_kJ_per_mol": {"ωB97M-V": 170.5, "PBE0-D3(BJ)": 177.1, "r²SCAN-D4": 161.4, "ωB97M(2)": 168.4, "CCSD(T)": 163.3}, "agreement": "They agree on its sign, and span 16 kJ/mol, or 9% of ωB97M-V's.", "the_same_in_plane_waves": {"rev-vdW-DF2": 150.1, "r²SCAN+rVV10": 165.2, "optB88-vdW": 149.6, "RPBE": 79.1}, "PBE0-D3(BJ)_entropy_at_298_K_and_1_bar_J_per_mol_K": 210}, "saddle": {"notes": "It's the lowest of 40 tries with the learned potential, refined in PBE0-D3(BJ). Only the potential's own saddle, which lies close by, was followed downhill to both sides.", "over_the_molecule": {"enthalpy_at_298_K_kJ_per_mol": {"ωB97M-V": 224.3, "PBE0-D3(BJ)": 212.0, "r²SCAN-D4": 196.5, "ωB97M(2)": 228.0, "CCSD(T)": 229.2}, "agreement": "They agree on its sign, and span 33 kJ/mol, or 15% of ωB97M-V's.", "the_same_in_plane_waves": {"rev-vdW-DF2": 186.5, "r²SCAN+rVV10": 197.9, "optB88-vdW": 184.9, "RPBE": 199.3}, "PBE0-D3(BJ)_entropy_at_298_K_and_1_bar_J_per_mol_K": -7}, "in_PBE0-D3(BJ)": {"imaginary_wavenumber_cm⁻¹": 474, "breaking": [{"bond": "C–H", "length_Å": 1.682, "PBE0_order": 0.21}, {"bond": "Si–N", "length_Å": 2.936, "PBE0_order": 0.04}], "forming": [{"bond": "Si–H", "length_Å": 1.538, "PBE0_order": 0.62}], "atoms_Å": "C 0.000 0.000 0.000; H 0.621 0.269 -0.857; H -0.929 0.556 -0.058; H -0.204 -1.066 -0.058; C 0.766 0.250 1.258; N 0.706 1.396 1.943; C 0.044 2.627 1.455; H 0.414 3.394 2.137; C -1.467 2.596 1.619; H -1.734 2.303 2.634; H -1.869 3.595 1.438; H -1.957 1.914 0.924; C 0.508 3.057 0.073; H 1.596 3.015 0.004; H 0.204 4.092 -0.089; H 0.078 2.464 -0.733; N 1.463 -0.759 1.705; C 2.601 -0.746 2.356; H 2.449 0.373 3.603; C 2.862 -1.880 3.293; H 3.723 -1.682 3.928; H 1.980 -2.078 3.899; H 3.075 -2.767 2.689; C 3.790 -0.069 1.742; H 3.504 0.826 1.193; H 4.247 -0.782 1.048; H 4.528 0.198 2.497; Si 1.360 1.458 3.626; Cl 0.326 2.942 4.686; Cl 3.017 2.819 3.270; Cl 0.158 -0.082 4.568"}}, "forward_rate_at_300_°C": {"log10_per_s_in_100_Pa_of_N2": {"ωB97M-V": -7.6, "PBE0-D3(BJ)": -6.5, "r²SCAN-D4": -5.1, "ωB97M(2)": -7.9, "CCSD(T)": -8.0}, "in_ωB97M-V": {"at_high_pressure": {"log10_per_s": -7.6, "Arrhenius_energy_kJ_per_mol": 231, "log10_of_the_prefactor_per_s": 13.5}, "log10_of_the_share_of_10_Pa_of_this_reactant_that_this_step_alone_would_split_at_equilibrium": -0.4}}}, {"reaction": "SiCl3N(C(CH3)(NCH(CH3)2))(CH(CH3)2) → SiCl3N(C(CH3)(NCH(CH3)2))(CHCH3) + CH3", "how": "a covalent bond breaks", "products_less_the_molecule": {"enthalpy_at_298_K_kJ_per_mol": {"ωB97M-V": 323.8, "PBE0-D3(BJ)": 304.4, "r²SCAN-D4": 276.8, "ωB97M(2)": 331.7, "CCSD(T)": 324.7}, "agreement": "They agree on its sign, and span 55 kJ/mol, or 17% of ωB97M-V's.", "the_same_in_plane_waves": {"rev-vdW-DF2": 297.0, "r²SCAN+rVV10": 279.4, "optB88-vdW": 291.9, "RPBE": 253.7}, "PBE0-D3(BJ)_entropy_at_298_K_and_1_bar_J_per_mol_K": 182}, "ceiling_on_the_forward_rate_at_300_°C": {"log10_per_s_in_100_Pa_of_N2": {"ωB97M-V": -9.9, "PBE0-D3(BJ)": -8.2, "r²SCAN-D4": -5.7, "ωB97M(2)": -10.7, "CCSD(T)": -10.0}, "in_ωB97M-V": {"at_high_pressure": {"log10_per_s": -9.9, "Arrhenius_energy_kJ_per_mol": 323, "log10_of_the_prefactor_per_s": 19.5}, "log10_of_the_share_of_10_Pa_of_this_reactant_that_this_step_alone_would_split_at_equilibrium": -8.0}}}, {"reaction": "SiCl3N(C(CH3)(NCH(CH3)2))(CH(CH3)2) → SiCl3N(C(CH3)(NCHCH3))(CH(CH3)2) + CH3", "how": "a covalent bond breaks", "products_less_the_molecule": {"enthalpy_at_298_K_kJ_per_mol": {"ωB97M-V": 323.8, "PBE0-D3(BJ)": 304.5, "r²SCAN-D4": 276.8, "ωB97M(2)": 331.8, "CCSD(T)": 324.8}, "agreement": "They agree on its sign, and span 55 kJ/mol, or 17% of ωB97M-V's.", "the_same_in_plane_waves": {"rev-vdW-DF2": 297.1, "r²SCAN+rVV10": 279.5, "optB88-vdW": 292.0, "RPBE": 253.7}, "PBE0-D3(BJ)_entropy_at_298_K_and_1_bar_J_per_mol_K": 183}, "ceiling_on_the_forward_rate_at_300_°C": {"log10_per_s_in_100_Pa_of_N2": {"ωB97M-V": -9.9, "PBE0-D3(BJ)": -8.2, "r²SCAN-D4": -5.7, "ωB97M(2)": -10.7, "CCSD(T)": -10.0}, "in_ωB97M-V": {"at_high_pressure": {"log10_per_s": -9.9, "Arrhenius_energy_kJ_per_mol": 323, "log10_of_the_prefactor_per_s": 19.5}, "log10_of_the_share_of_10_Pa_of_this_reactant_that_this_step_alone_would_split_at_equilibrium": -8.0}}}, {"reaction": "SiCl3N(C(CH3)(NCH(CH3)2))(CH(CH3)2) → SiCl3NHCH(CH3)2 + CH3CH(CH3)NCCH2", "how": "an elimination", "products_less_the_molecule": {"enthalpy_at_298_K_kJ_per_mol": {"ωB97M-V": 140.0, "PBE0-D3(BJ)": 151.9, "r²SCAN-D4": 134.1, "ωB97M(2)": 142.3, "CCSD(T)": 139.7}, "agreement": "They agree on its sign, and span 18 kJ/mol, or 13% of ωB97M-V's.", "the_same_in_plane_waves": {"rev-vdW-DF2": 132.2, "r²SCAN+rVV10": 138.4, "optB88-vdW": 130.8, "RPBE": 57.7}, "PBE0-D3(BJ)_entropy_at_298_K_and_1_bar_J_per_mol_K": 216}, "saddle": "In 24 tries the learned potential found no saddle that joins these, which doesn't show that there is none. It has no rate."}], "these_channels_together": {"conditions": "10 Pa of the vapour in 100 Pa of N2. In ωB97M-V at 300 °C the fastest is SiCl3N(C(CH3)(NCH(CH3)2))(CH(CH3)2) → CH3CH(CH3)NC(CH3)NC(CH3)CH3 + SiHCl3, which has the rate of its saddle. It's for single molecules, with no oligomer counted.", "fastest_of_them_at_300_°C": "the same in every method", "log10_of_the_forward_rate_per_s": {"100 °C": {"ωB97M-V": -18.8, "PBE0-D3(BJ)": -17.1, "r²SCAN-D4": -14.9, "ωB97M(2)": -19.3, "CCSD(T)": -19.5}, "200 °C": {"ωB97M-V": -12.0, "PBE0-D3(BJ)": -10.7, "r²SCAN-D4": -8.9, "ωB97M(2)": -12.4, "CCSD(T)": -12.6}, "300 °C": {"ωB97M-V": -7.6, "PBE0-D3(BJ)": -6.5, "r²SCAN-D4": -4.9, "ωB97M(2)": -7.9, "CCSD(T)": -8.0}, "400 °C": {"ωB97M-V": -4.4, "PBE0-D3(BJ)": -3.3, "r²SCAN-D4": -1.5, "ωB97M(2)": -4.7, "CCSD(T)": -4.7}}, "spread_across_methods_in_powers_of_ten": {"100 °C": 4.6, "200 °C": 3.6, "300 °C": 3.1, "400 °C": 3.2}, "°C_at_which_the_forward_rate_reaches_0.01_per_s": {"ωB97M-V": 490, "PBE0-D3(BJ)": 445, "r²SCAN-D4": 385, "ωB97M(2)": 505, "CCSD(T)": 495}, "°C_at_which_SiCl3N(C(CH3)(NCH(CH3)2))(CH(CH3)2) → CH3CH(CH3)NC(CH3)NC(CH3)CH3 + SiHCl3_alone_would_split_1%_of_10_Pa_of_its_reactant_at_equilibrium": {"ωB97M-V": 195, "PBE0-D3(BJ)": 210, "r²SCAN-D4": 170, "ωB97M(2)": 190, "CCSD(T)": 175}}, "species": [{"species": "SiCl3N(C(CH3)(NCH(CH3)2))(CH(CH3)2)", "spin_in_ωB97M-V": "singlet", "in_PBE0-D3(BJ)": {"bond_lengths_Å": {"C–H": [1.09, 1.1], "C–C": [1.48, 1.52], "C–N": [1.3, 1.35, 1.45], "Si–N": [1.8], "Si–Cl": [2.07, 2.08, 2.13]}, "further_contact_that_closes_a_ring_Å": {"Si–N": 1.96}, "dipole_moment_D": 7.1, "highest_filled_level_eV": -7.04, "orbital_gap_eV": 6.22, "zero_point_energy_kJ_per_mol": 662.1, "entropy_at_298_K_J_per_mol_K": 568, "atoms_Å": "C 0.000 0.000 0.000; H 0.576 0.530 -0.760; H -1.055 0.161 -0.212; H 0.225 -1.062 -0.073; C 0.354 0.520 1.343; N -0.002 1.715 1.859; C -0.965 2.685 1.364; H -0.835 3.537 2.031; C -2.396 2.194 1.524; H -2.589 1.919 2.561; H -3.099 2.980 1.241; H -2.602 1.324 0.896; C -0.658 3.165 -0.047; H 0.391 3.450 -0.140; H -1.268 4.041 -0.271; H -0.884 2.413 -0.805; N 1.085 -0.072 2.239; C 1.830 -1.305 2.073; H 1.195 -2.008 1.519; C 2.132 -1.922 3.427; H 2.750 -1.251 4.024; H 1.218 -2.126 3.981; H 2.676 -2.857 3.289; C 3.104 -1.070 1.272; H 2.884 -0.653 0.287; H 3.639 -2.011 1.130; H 3.757 -0.374 1.798; Si 0.831 1.466 3.431; Cl 0.304 3.352 4.261; Cl 2.880 1.712 3.670; Cl -0.114 0.315 4.872"}}, {"species": "CH3", "spin_in_ωB97M-V": "doublet", "in_PBE0-D3(BJ)": {"bond_lengths_Å": {"C–H": [1.08]}, "atoms_Å": "C 0.000 0.000 0.000; H 0.208 0.568 0.894; H -0.318 -1.029 0.076; H 0.110 0.460 -0.970"}}, {"species": "SiCl3N(C(CH3)(NCH(CH3)2))(CHCH3)", "spin_in_ωB97M-V": "doublet", "in_PBE0-D3(BJ)": {"bond_lengths_Å": {"C–H": [1.08, 1.09, 1.1], "C–C": [1.48, 1.52], "C–N": [1.32, 1.33, 1.36, 1.45], "Si–N": [1.78], "Si–Cl": [2.07, 2.11]}, "further_contact_that_closes_a_ring_Å": {"Si–N": 2.01}, "atoms_Å": "C 0.000 0.000 0.000; H -0.054 -0.778 0.763; H 0.922 -0.166 -0.571; H 0.092 0.969 0.490; C -1.192 -0.047 -0.875; H -1.654 -0.998 -1.118; N -1.678 1.049 -1.443; C -2.696 1.167 -2.282; C -3.526 0.044 -2.762; H -4.322 0.368 -3.422; H -2.902 -0.680 -3.295; H -3.970 -0.480 -1.909; N -2.773 2.494 -2.575; C -3.723 3.168 -3.441; H -3.427 4.215 -3.391; C -5.148 3.076 -2.913; H -5.194 3.429 -1.882; H -5.808 3.700 -3.517; H -5.540 2.058 -2.942; C -3.590 2.730 -4.893; H -2.559 2.841 -5.230; H -3.889 1.691 -5.046; H -4.225 3.352 -5.526; Si -1.409 3.038 -1.565; Cl -1.530 5.096 -2.035; Cl -1.666 3.231 0.481; Cl 0.544 2.753 -2.190"}}, {"species": "SiCl3N(C(CH3)(NCHCH3))(CH(CH3)2)", "spin_in_ωB97M-V": "doublet", "in_PBE0-D3(BJ)": {"bond_lengths_Å": {"C–H": [1.08, 1.09, 1.1], "C–C": [1.48, 1.52], "C–N": [1.32, 1.33, 1.36, 1.45], "Si–N": [1.78], "Si–Cl": [2.07, 2.11]}, "further_contact_that_closes_a_ring_Å": {"Si–N": 2.01}, "atoms_Å": "C 0.000 0.000 0.000; H 0.295 1.041 0.179; H -1.039 -0.098 0.320; H 0.055 -0.176 -1.073; C 0.866 -0.941 0.743; H 0.701 -1.112 1.802; N 1.898 -1.542 0.166; C 2.784 -2.367 0.703; C 2.783 -2.799 2.115; H 2.886 -1.928 2.771; H 1.827 -3.272 2.357; H 3.582 -3.496 2.337; N 3.640 -2.687 -0.307; C 4.787 -3.574 -0.261; H 5.181 -3.546 -1.276; C 5.881 -3.052 0.662; H 5.582 -3.061 1.711; H 6.772 -3.675 0.568; H 6.149 -2.030 0.392; C 4.390 -5.014 0.031; H 3.998 -5.144 1.042; H 5.259 -5.666 -0.071; H 3.628 -5.348 -0.674; Si 2.868 -1.719 -1.588; Cl 1.148 -2.419 -2.505; Cl 3.142 0.331 -1.665; Cl 4.210 -2.215 -3.145"}}, {"species": "CH3CH(CH3)NC(CH3)NC(CH3)CH3", "spin_in_ωB97M-V": "singlet", "in_PBE0-D3(BJ)": {"bond_lengths_Å": {"C–H": [1.09, 1.1], "C–C": [1.5, 1.52], "C–N": [1.27, 1.4, 1.45]}, "atoms_Å": "C 0.000 0.000 0.000; H -0.462 -0.066 0.983; H -0.672 0.521 -0.686; H 0.125 -1.014 -0.391; C 1.332 0.688 0.047; C 1.997 0.927 -1.270; H 2.965 1.402 -1.125; H 1.371 1.562 -1.902; H 2.130 -0.016 -1.807; N 1.916 1.063 1.107; C 1.371 0.880 2.382; C 0.721 2.107 2.937; H 0.397 1.919 3.958; H 1.419 2.946 2.915; H -0.139 2.391 2.324; N 1.479 -0.162 3.097; C 2.135 -1.350 2.590; H 2.365 -1.271 1.519; C 3.445 -1.533 3.341; H 3.255 -1.600 4.414; H 4.113 -0.688 3.166; H 3.951 -2.445 3.018; C 1.211 -2.539 2.799; H 0.273 -2.408 2.255; H 0.971 -2.644 3.859; H 1.683 -3.461 2.454"}}, {"species": "SiHCl3", "spin_in_ωB97M-V": "singlet", "in_PBE0-D3(BJ)": {"bond_lengths_Å": {"Si–Cl": [2.03], "Si–H": [1.47]}, "atoms_Å": "Cl 0.000 0.000 0.000; Si 0.128 -0.634 -1.925; H -1.222 -0.809 -2.472; Cl 1.119 -2.404 -1.990; Cl 1.131 0.745 -3.026"}}, {"species": "CH3CH(CH3)NCCH2", "spin_in_ωB97M-V": "singlet", "in_PBE0-D3(BJ)": {"bond_lengths_Å": {"C–H": [1.08, 1.09, 1.1], "C–C": [1.31, 1.52], "C–N": [1.21, 1.46]}, "atoms_Å": "C 0.000 0.000 0.000; H 0.233 -1.007 -0.316; H 0.302 0.834 -0.618; C -0.650 0.207 1.117; N -1.313 0.395 2.112; C -0.737 0.592 3.443; H 0.357 0.541 3.379; C -1.238 -0.514 4.352; H -0.935 -1.494 3.981; H -0.835 -0.386 5.358; H -2.328 -0.492 4.408; C -1.145 1.964 3.946; H -2.233 2.041 3.993; H -0.775 2.749 3.285; H -0.740 2.135 4.945"}}, {"species": "SiCl3NHCH(CH3)2", "spin_in_ωB97M-V": "singlet", "in_PBE0-D3(BJ)": {"bond_lengths_Å": {"C–H": [1.09], "C–C": [1.52], "C–N": [1.46], "N–H": [1.01], "Si–N": [1.67], "Si–Cl": [2.03, 2.04]}, "atoms_Å": "C 0.000 0.000 0.000; H 0.030 -0.221 1.067; H 0.253 1.052 -0.147; H -1.025 -0.150 -0.352; C 0.957 -0.899 -0.763; H 1.966 -0.735 -0.369; C 0.972 -0.586 -2.250; H 1.682 -1.227 -2.774; H 1.246 0.456 -2.427; H -0.019 -0.749 -2.683; N 0.642 -2.303 -0.526; H -0.271 -2.599 -0.831; Si 1.719 -3.448 0.048; Cl 3.355 -3.680 -1.156; Cl 0.735 -5.222 0.180; Cl 2.466 -2.933 1.876"}}], "relaxed_again_in_plane_waves": {"method": "From the same search, relaxed in rev-vdW-DF2 with the spin held, and with vibrations by finite differences. Its entropy is harmonic, at 1 bar, with softer modes raised to 50 cm⁻¹.", "species": [{"species": "SiCl3N(C(CH3)(NCH(CH3)2))(CH(CH3)2)", "in_rev-vdW-DF2": {"spin": "singlet", "entropy_at_298_K_J_per_mol_K": 590, "wavenumbers_cm⁻¹_(imaginary_as_negative)": "34 53 60 79 97 103 130 142 155 160 198 211 216 223 232 236 246 250 274 288 337 368 388 411 436 452 469 527 538 551 604 687 806 829 869 903 904 916 924 933 1003 1015 1084 1113 1120 1123 1154 1161 1240 1297 1318 1322 1339 1350 1351 1359 1371 1373 1410 1428 1432 1435 1440 1442 1447 1451 1457 1461 1470 1576 2888 2944 2947 2952 2959 2967 2979 3009 3012 3022 3024 3026 3027 3032 3033 3042 3060"}}]}, "notes_on_the_results": {"doubts": ["The total lacks SiCl3N(C(CH3)(NCH(CH3)2))(CH(CH3)2) → SiCl3NHCH(CH3)2 + CH3CH(CH3)NCCH2, which has no rate but may be faster."]}, "run_times": ["search over shapes, conformers and spins, with the learned potential OrbMol-v2, 4 runs (26 to 31 atoms): 94 to 373 s each on 16 vCPUs (AMD EPYC).", "rev-vdW-DF2 relaxations and vibrations in plane waves, in the DFT code (31 atoms): 2,219 s on 16 vCPUs (AMD EPYC).", "single points in four functionals in plane waves, in the DFT code, 6 runs (26 to 31 atoms): 62 to 204 s each on 16 vCPUs (AMD EPYC).", "PBE0-D3(BJ) relaxations and vibrations, in the DFT code, 3 runs (27 to 31 atoms): 318 to 614 s each on 16 vCPUs (AMD EPYC).", "single points in four functionals, with PBE0's charges and bond orders, in the DFT code, 4 runs (27 to 31 atoms): 111 to 212 s each on 16 vCPUs (AMD EPYC).", "survey of the ways to fall apart, with the learned potential OrbMol-v2 (31 atoms): 114 s on 16 vCPUs (AMD EPYC).", "CCSD(T) in a triple-zeta basis, and MP2 in a quadruple-zeta one, in the DFT code, 4 runs (27 to 31 atoms): 54 to 129 s each on one H200.", "search over shapes, conformers and spins, with the learned potential OrbMol-v2, 4 runs (4 to 16 atoms): 16 to 51 s each on 4 vCPUs (AMD EPYC).", "PBE0-D3(BJ) relaxations and vibrations, in the DFT code, 3 runs (4 to 15 atoms): 8 to 101 s each on 4 vCPUs (AMD EPYC).", "single points in four functionals, with PBE0's charges and bond orders, in the DFT code, 3 runs (4 to 15 atoms): 8 to 57 s each on 4 vCPUs (AMD EPYC).", "CCSD(T) in a triple-zeta basis, and MP2 in a quadruple-zeta one, in the DFT code (4 atoms): 4 s on 4 vCPUs (AMD EPYC).", "single points in four functionals in plane waves, in the DFT code, 4 runs (4 to 16 atoms): 64 to 196 s each on 8 vCPUs (AMD EPYC).", "search for a saddle point, with the learned potential OrbMol-v2, 4 runs (31 atoms): 494 to 1,479 s each on 16 vCPUs (AMD EPYC).", "PBE0-D3(BJ) relaxations and vibrations, in the DFT code, 2 runs (16 to 26 atoms): 162 to 235 s each on 8 vCPUs (AMD EPYC).", "single points in four functionals, with PBE0's charges and bond orders, in the DFT code, 2 runs (16 to 26 atoms): 89 to 121 s each on 8 vCPUs (AMD EPYC).", "CCSD(T) in a triple-zeta basis, and MP2 in a quadruple-zeta one, in the DFT code (26 atoms): 443 s on 32 vCPUs (AMD EPYC).", "single points in four functionals in plane waves, in the DFT code, in which at least one calculation stopped for want of memory (26 atoms): 66 s on 8 vCPUs (AMD EPYC).", "CCSD(T) in a triple-zeta basis, and MP2 in a quadruple-zeta one, in the DFT code (5 atoms): 9 s on 8 vCPUs (AMD EPYC).", "PBE0-D3(BJ) saddle search and vibrations, in the DFT code (31 atoms): 307 s on 16 vCPUs (AMD EPYC).", "CCSD(T) in a triple-zeta basis, and MP2 in a quadruple-zeta one, in the DFT code, 2 runs (15 to 16 atoms): 37 to 237 s each on 16 vCPUs (AMD EPYC)."]}